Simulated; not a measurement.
{"formula": "Hg3AsS4Br", "space_group": "P6_3mc", "property": "relaxed structure and ground state", "method": {"name": "PBEsol", "program": "dft", "in_general": "The crystal is relaxed with density functional theory in a plane-wave PAW code, using PBEsol, a GGA functional, with spin. DFT starts from a learned potential's guess (PET-MAD or PET-OMat) where that lies near the starting structure, and from the starting structure too where the guess goes far. A few collinear magnetic orders are tried wherever a moment survives, and the relaxation keeps the starting symmetry unless such an order lowers it. All this is at 0 K, for perfectly ordered crystals, without zero-point energy, spin–orbit coupling, a Hubbard U or long-range dispersion forces."}, "structure": {"cell": {"a": 7.44, "c": 9.29}, "sites": [["Hg", "6c", 0.496, 0.504, 0], ["As", "2a", 0, 0, 0.0164], ["S", "2b", "1/3", "2/3", 0.1387], ["S", "6c", 0.1497, 0.8503, 0.3838], ["Br", "2b", "1/3", "2/3", 0.7197]], "relaxed_in": "PBEsol", "starting_structure": "a measured one from the Crystallography Open Database", "before_relaxation": {"space_group": "P6_3mc", "cell": {"a": 7.43, "c": 9.364}, "sites": [["Hg", "6c", 0.4954, 0.5046, 0], ["As", "2a", 0, 0, 0.018], ["S", "2b", "1/3", "2/3", 0.137], ["S", "6c", 0.1488, 0.8512, 0.3852], ["Br", "2b", "1/3", "2/3", 0.7216]]}}, "values": {"volume_Å3_per_atom": 24.74, "density_g_per_cm3": 6.6, "formation_energy_eV_per_atom": -0.237, "band_gap_eV": 1.42, "least_direct_gap_eV": 1.67, "magnetic_order": "none"}, "measured": ["Measured at an unlisted temperature: a = 7.430 Å and c = 9.364 Å (Inorganic Chemistry, 2000; COD 4321634). The relaxed volume is 0.5% smaller. In the measured cell, the relaxed fractional coordinates put every atom within 0.03 Å of its measured place."], "notes_on_the_results": {"notes": ["Relaxed Hg₃AsS₄Br: space group P6_3mc, 18 atoms in the primitive cell, 24.74 Å³ per atom, 6.60 g/cm³", "Neighbours: Hg has 3 S (1 at 2.46 and 2 at 2.53 Å) and 2 Br at 3.00 and 3.34 Å. As has 3 S at 2.29 Å [AsS₃ trigonal pyramid]. S1 has 3 Hg at 2.46 Å. S2 has 1 As at 2.29 Å and 2 Hg at 2.53 Å. Br has 6 Hg (3 at 3.00 and 3 at 3.34 Å). The shortest Hg–Hg distance is 3.63 Å and Hg–As 3.72 Å.", "Formation energy: −0.237 eV per atom, from solid Hg (space group R-3m), grey As (space group R-3m), orthorhombic S₈ (space group Fddd) and solid Br₂ (space group Cmce).", "Magnetism: no moments survive from a start with parallel spins.", "Band gap (PBEsol): 1.42 eV, indirect, from a point near k = (0.22, 0.2, 0) to a point near k = (0, 0, 0.27). The least direct gap is 1.67 eV, at Γ. Here k is in the reciprocal axes of the conventional cell."]}, "run_times": {"this_calculation": ["The learned potential PET-MAD, first guess at the structure, which DFT may not use (18 atoms): 10 s on 4 vCPUs (AMD EPYC).", "PBEsol single point (18 atoms, 3×3×3 k-mesh, spin-polarised): 21 s on 4 vCPUs (AMD EPYC).", "PBEsol relaxation (18 atoms, 3×3×3 k-mesh, 7 steps): 45 s on 4 vCPUs (Intel Xeon).", "PBEsol relaxation (18 atoms, 100 k-points, 3 steps): 25 s on 16 vCPUs (Intel Xeon).", "PBEsol single point with band energies, 3 runs (18 atoms, 3×3×3 k-mesh): from 22 s (bands at 14 k-points) to 51 s (bands at 35 k-points) on 4 vCPUs, summing to 1.9 min.", "Together these used 19 vCPU-minutes."]}}